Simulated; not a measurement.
{"formula": "Ba2Ac2S5", "space_group": "Cmce", "property": "band gap", "method": {"name": "HSE06, without phonons or spin–orbit coupling, but for the values that name the coupling", "program": "dft", "known_error": "In our tests on 150 semiconductors to which it gave 1 to 4 eV, HSE06 missed the measured gap by 0.3 eV on average, and was up to about 1 eV too narrow in ionic ones."}, "notes": ["The change that spin–orbit coupling makes to the gap is from HSE06 made self-consistent with it.", "In our tests on 16 gaps under 4 eV, HSE06 with the coupling was 0.2 eV narrower than measured on average, and it can be 1 eV narrower in an ionic crystal.", "Coordinates of k are in the reciprocal axes of the conventional cell."], "structure": {"cell": {"a": 15.29, "b": 8.193, "c": 8.217}, "sites": [["Ba", "8d", 0.2013, 0, 0], ["Ac", "8f", 0, 0.1595, 0.34], ["S", "4a", 0, 0, 0], ["S", "16g", 0.1287, 0.1534, 0.6509]], "relaxed_in": "r²SCAN+rVV10", "starting_structure": "a calculated one from the Alexandria database"}, "values": {"band_gap_eV": 3.04, "gap_type": "indirect, but nearly direct", "valence_top_at": "Γ", "conduction_bottom_at": "zone-boundary point k = (1, 0, 0)", "least_direct_gap_eV": 3.06, "least_direct_gap_at": "zone-boundary point k = (1, 0, 0)", "band_gap_with_spin_orbit_eV": 2.95, "gap_type_with_spin_orbit": "indirect", "least_direct_gap_with_spin_orbit_eV": 2.98}, "ground_state": {"method": "r²SCAN+rVV10", "program": "dft", "energy_above_hull_meV_per_atom": 10, "band_gap_eV": 2.52, "band_gap_with_spin_orbit_eV": 2.44, "magnetic_order": "none"}, "run_times": {"this_property": ["HSE06 single point with band energies (18 atoms, 8 k-points, bands at 4 k-points): 32 s on 32 vCPUs (Intel Xeon).", "HSE06 single point (18 atoms, 8 k-points): 12 s on 16 vCPUs (AMD EPYC).", "HSE06+SOC single point (18 atoms, 8 k-points): 9.1 min on 32 vCPUs (Intel Xeon).", "Together these used 5.2 vCPU-hours."]}}